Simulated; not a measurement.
{"formula": "GaAlN2", "space_group": "I-42d", "property": "piezoelectric response", "method": {"name": "r²SCAN, from the Berry phases and stresses of strained cells, the Born charges and the vibrations at Γ, at 0 K", "program": "dft", "known_error": "In our tests of r²SCAN on three crystals like wurtzite, d₃₃ was 2 to 20% from the measured one, and a soft crystal's coefficients, or those whose electrons' and atoms' parts largely cancel, can be much further off."}, "notes": ["The coefficients are the independent ones of one domain, in Voigt's notation, with x along a and y in the plane of a and b. e is for a held strain, and d for a free crystal.", "The remaining notes are on the crystal's structure and ground state.", "The gap in r²SCAN is typically 20 to 30% too narrow, by our tests."], "caution": "The crystal's structure or ground state is in some doubt; see the notes after the results.", "structure": {"cell": {"a": 4.432, "c": 8.871}, "sites": [["Ga", "4a", 0, 0, 0], ["Al", "4b", 0, 0, 0.5], ["N", "8d", 0.2626, 0.25, 0.125]], "relaxed_in": "r²SCAN", "starting_structure": "a calculated one from the Alexandria database"}, "values": {"largest_longitudinal_e_C_per_m2": 0.5, "largest_longitudinal_d_pC_per_N": 1.4, "largest_shear_d_pC_per_N": 2.5, "size_of_hydrostatic_d_pC_per_N": 0.0, "largest_longitudinal_g_mV_m_per_N": 17.8, "largest_thickness_coupling_k2_percent": 0.7, "largest_shear_thickness_coupling_k2_percent": 1.4, "largest_clamped_film_e31f_C_per_m2": 0.44, "largest_harvesting_figure_GPa": 2.5, "e_C_per_m2": {"e14": 0.44, "e36": 0.41}, "d_pC_per_N": {"d14": 2.5, "d36": 2.4}, "elastic_constants_GPa": {"C11": 296, "C12": 158, "C13": 158, "C33": 298, "C44": 177, "C66": 176}}, "ground_state": {"method": "r²SCAN", "program": "dft", "energy_above_hull_meV_per_atom": 14, "magnetic_order": "none"}, "notes_on_the_results": {"notes": ["The longitudinal e is largest in size along (x, y, z) = (0.58, 0.58, 0.58), at +0.50 C/m². Of that, −0.88 comes from the electrons with the atoms held, and +1.38 from the atoms' shifts.", "A plate's most nearly longitudinal thickness vibration has a coupling k² of up to 0.7%, with the plate's normal along (x, y, z) = (0.58, 0.58, 0.57). Along it, the static permittivity with the cell held is 8.9, and the stiffness against stretching is 440 GPa. A shear thickness vibration's k² is up to 1.4%, with the normal along the lattice's [110]. Its motion is along (x, y, z) = (0.00, 0.00, 1.00), with an e of 0.44 C/m² in size and a stiffness at zero field of 177 GPa. The static permittivity along that normal is 8.9.", "In a film that its substrate holds in the plane, the transverse coefficient e₃₁,f, which is the charge on its faces for a stretch in the plane, is up to 0.44 C/m² in size, with the film's normal along a. With that normal, e₃₁,f is −0.44 C/m² for a stretch along (x, y, z) = (0.00, 0.71, −0.71), against +0.44 for one across that. Of the −0.44, +0.75 comes from the electrons with the atoms held, and −1.19 from the atoms' shifts. The harvesting figure e₃₁,f²/ε is up to 2.5 GPa, with the normal along a, where the film's relative permittivity is 8.9.", "In size, the largest longitudinal d is 1.4 pC/N, along (x, y, z) = (0.58, 0.58, 0.58). The largest voltage coefficient g of a plate with electrodes on its faces, which is d over the free crystal's permittivity, both along its normal, is 17.8 mV m/N, along (x, y, z) = (0.58, 0.58, 0.58). The largest shear coefficient of any cut is 2.5 pC/N in size, with the field along a, and the shear in the plane normal to the field. The crystal isn't polar, so an equal pressure on all sides gives no polarisation.", "The remaining notes are on the crystal's structure and ground state.", "Another structure of this formula, one from the Materials Project in space group P3m1, lies 6 meV per atom below the crystal."]}, "run_times": {"this_property": ["r²SCAN DFPT Γ-point phonons, permittivity and Born charges with their ground state (8 atoms, 5×5×5 k-mesh, 5×5×5 k-mesh for the density and further k-points of its own for the field's response): 22 s on 4 vCPUs (AMD EPYC).", "r²SCAN single point with Berry-phase polarisation, 5 runs (8 atoms, 6×6×6 k-mesh): 8 to 12 s each on 4 vCPUs (AMD EPYC), summing to 50 s.", "Together these used 4.8 vCPU-minutes."]}}